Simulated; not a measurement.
{"formula": "AgNTe2", "space_group": "Cmmm", "property": "surface energy and work function", "of": {"face": "(1 1 0)", "termination": "half a plane of Te, with Ag at 1.19 Å beneath it as cut", "pattern": "2 of 2 that end so"}, "method": {"name": "r²SCAN+rVV10 on a slab", "program": "dft", "known_error": "In our r²SCAN tests, work functions were 0.2 eV too low on average and up to 0.7 (37 faces of 16 crystals), and five elements' mean surface energies within 21% of measurement; compounds' are untested."}, "notes": ["The surface stress is rough: in our test on one face of a metal, it went from 0.8 to 1.9 N/m with the mesh and the thickness.", "Layers, chains or molecules can stay where the learned potential left them, with forces under the limit, so the outer atoms' moves are unsure.", "The cut leaves half of one plane on each side, and a face that ends in a whole plane can have very different values.", "The cut breaks 3.9 Ag–Te (2.78 Å), 3.9 Te–Te (3.01 Å) and 2.0 Ag–Ag (3.00 Å) bonds per nm², for the two new faces together.", "The slab is bare and stoichiometric. A learned potential (PET-OMat) chose its cut and starting positions, from which r²SCAN+rVV10 relaxed it, with its middle held. A reconstruction may have been missed, and no other thickness was tried.", "The values leave out spin–orbit coupling."], "caution": "Some of these results are doubtful; see the notes after them.", "structure": {"cell": {"a": 6.016, "b": 7.863, "c": 10.282}, "sites": [["Ag", "4g", 0.2495, 0, 0], ["N", "4h", 0.409, 0, 0.5], ["Te", "8m", 0.25, 0.25, 0.1917]], "relaxed_in": "r²SCAN+rVV10", "starting_structure": "a calculated one from the Alexandria database", "slab": {"atoms": 24, "thickness_A": 14.3, "surface_cell": {"a": 4.95, "b": 10.28, "gamma": 90.0}}}, "values": {"surface_energy_J_per_m2": 0.35, "work_function_eV": 5.02, "tensile_surface_stress_averaged_over_directions_N_per_m": 0.3, "outer_atoms_move_out_from_slab_middle_A": {"Te": -0.12}}, "ground_state": {"method": "r²SCAN+rVV10", "program": "dft", "energy_above_hull_meV_per_atom": 105, "magnetic_order": "none"}, "notes_on_the_results": {"notes": ["Relaxing forms new Ag–Te bonds of 3.03 Å in place of severed ones.", "It moves N atoms by up to 1.3 Å, so the values are of a face that has rearranged, and may no longer end as it was cut.", "The slab has a gap of 0.15 eV, at whose middle the Fermi level is taken.", "Another cut of this face gives 0.27 J/m².", "The remaining notes are on the crystal's structure and ground state.", "The crystal's relaxation began in space group P-1 with 8 atoms in the primitive cell, and ended within 0.03 Å of the higher symmetry of space group Cmmm."]}, "run_times": {"this_property": ["The learned potential PET-OMat, first guess at the structure, which DFT may not use (8 atoms): 19 s on 4 vCPUs (Intel Xeon).", "The learned potential PET-OMat, screening and relaxations of candidate slabs, 3 runs (at most 112 atoms): from 1.7 min (1 face) to 6.8 min (13 faces) on 16 vCPUs, summing to 11 min.", "r²SCAN+rVV10 relaxation in a fixed cell, 4 runs (cell with vacuum): from 1.8 min (16 atoms, 64 k-points, 6 steps) to 4.6 min (40 atoms, 20 k-points, 12 steps) on 16 vCPUs (Intel Xeon), summing to 14 min.", "r²SCAN+rVV10 single point, 8 runs: from 27 s (8 atoms, 875 k-points) to 3.5 min (48 atoms, 36 k-points, cell with vacuum) on 16 vCPUs (Intel Xeon), summing to 11 min.", "r²SCAN+rVV10 single point with band energies (24 atoms, 66 k-points, bands at 22 k-points, cell with vacuum): 89 s on 16 vCPUs (Intel Xeon).", "Together these used 9.9 vCPU-hours.", "These runs were for 4 cuts of its faces together."]}}